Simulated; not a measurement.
{"formula": "CsLu7Se11", "space_group": "Cmce", "property": "the band gap in LAK, TASK, mTASK or HLE17, semilocal stand-ins for a hybrid", "method": {"name": "a meta-GGA made for gaps, starting from the crystal as relaxed in r²SCAN+rVV10", "program": "VASP 6.6.1", "settings": {"functional": "LAK"}, "run_in": "LAK", "in_general": "Each meta-GGA is self-consistent on the ground state's structure and magnetic order, without spin–orbit coupling. Against measured gaps, our mean signed errors for s–p semiconductors and for insulators over 4.5 eV were: TASK +0.1 and −0.5 eV, mTASK +0.4 and +0.5, LAK −0.2 and −2.4, HLE17 −0.3 and −1.7, and r²SCAN −0.6 and −2.5. All were low for oxides with empty d shells, and TASK averaged −0.7 in oxides and fluorides. VASP gives the levels, and our own scripts find the band edges. Any check in GPAW calls Libxc through a wrapper of our own for LAK and HLE17, and makes some of its PAW files afresh."}, "values": {"band_gap_in_LAK_in_eV": 2.01, "excess_of_the_least_direct_gap_over_the_band_gap_in_LAK_in_eV": 0.11}, "structure": {"cell": {"a": 15.807, "b": 13.809, "c": 19.452}, "sites": [["Cs", "8f", 0, 0.0863, 0.094], ["Lu", "8c", 0.25, 0.25, 0], ["Lu", "8d", 0.375, 0, 0], ["Lu", "8f", 0, 0.0945, 0.675], ["Lu", "16g", 0.1266, 0.1741, 0.3284], ["Lu", "16g", 0.2458, 0.0817, 0.8404], ["Se", "8e", 0.25, 0.2597, 0.25], ["Se", "8f", 0, 0.0763, 0.4111], ["Se", "8f", 0, 0.2382, 0.2463], ["Se", "16g", 0.1243, 0.1639, 0.582], ["Se", "16g", 0.1261, 0.1702, 0.9174], ["Se", "16g", 0.1286, 0.0012, 0.7469], ["Se", "16g", 0.2471, 0.0858, 0.4171]], "relaxed_in": "r²SCAN+rVV10", "starting_structure": "a measured one from the Crystallography Open Database"}, "notes_on_the_results": {"notes": ["Band gap in LAK, by VASP, on the structure that r²SCAN+rVV10 gave: 2.01 eV, indirect, from Γ to the zone-boundary point k = (1, 0, 0). The least direct gap is 2.12 eV, at the zone-boundary point k = (1, 0, 0). Here k is in the reciprocal axes of the conventional cell.", "Band gap in r²SCAN+rVV10 itself, by our DFT code in the ground state: 1.77 eV, indirect, from Γ to the zone-boundary point k = (1, 0, 0)."]}, "run_times": {"this_calculation": ["VASP, LAK ground state and band-edge search (76 atoms, 8 k-points): 3.0 h on 60 vCPUs (AMD EPYC)."]}}